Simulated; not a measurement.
{"material": "amorphous SiO₂/largely crystalline HfO₂ with an oxide layer of 50% Ba and 50% Rb", "family": "dipole layers between amorphous silica and largely crystalline hafnia", "design": {"dopant": "Ba", "codopant": "Rb", "share": 50}, "added_cations_1e14_per_cm2": {"Ba": 3.63, "Rb": 3.63}, "method": "Learned potentials made this structure. NEP89 quenched the two films, and PET-MAD relaxed them, and then, with every mass set to 25 u, melted the middle of the stack at 5000 K, held it at 3200 K for 4.5 ps, cooled it to 1400 K in 9 ps and then to 100 K, and relaxed it. r²SCAN at 500 eV (PAW, Γ point, dipole correction) then relaxed it for up to 12 steps, towards 0.12 eV/Å. Atoms tagged 0 stayed where the potentials put them, and those tagged 2 moved as one body. The undoped stacks' and crystalline oxides' values were calculated beforehand in the DFT code, with the same PAW files. A threshold shift is the vacuum step of a blank, which is the same stack with a layer of HfO₂, less this stack's.", "check_against_measurements": "This method missed its check: for six elements, differences between mean shifts were 0.32 V off, where 0.25 was allowed and predicting no change gives 0.44. That supports a large change's direction, and not its size. The other quantities are unchecked. No measured shift was compared for Ba. No measured shift was compared for Rb.", "limits": "There is no silicon channel, gate metal or fixed charge, and the layer was put at the interface by hand. The potentials have no explicit long-range electrostatics. PET-MAD's energies favour large dipoles more than r²SCAN's do, so it probably exaggerates differences between layers. The slab's free faces can set its gap. The melt's height is fixed by an assumed volume for each oxide, which the added thickness mostly repeats.", "note": "This is one small glass. Its step scatters from glass to glass by 0.6 to 1.2 V, depending on the layer, so only the mean of many is a prediction. A state's shares are as the DFT code divides it among the atoms, and another division would give other shares.", "zero_of_the_shifts": "The blank only adds HfO₂ to HfO₂, which should shift nothing, yet its vacuum step lies 0.26 ± 0.05 V from that of the stack with no layer, for an unknown cause. So the zero of these shifts is unsure by about that much, and those from the blank were mostly more negative than the measured ones.", "threshold_shift_of_all_cells_V": {"mean": -1.64, "standard_error": 0.106, "cells": 126, "mean_from_the_stack_with_no_layer": -1.378}, "r2SCAN": {"vacuum_step_hafnia_less_silica_eV": 0.176, "slab_gap_eV": 2.616, "highest_filled_state_shares": {"O": 0.95, "Si": 0.03, "Hf": 0.0, "Rb": 0.02, "Ba": 0.0}, "lowest_empty_state_shares": {"O": 0.67, "Si": 0.22, "Hf": 0.01, "Rb": 0.07, "Ba": 0.03}, "threshold_shift_V": -1.801, "largest_force_left_eV_per_angstrom": 0.1, "dopants": {"Ba": {"effective_coordination_number": 5.87, "oxygen_bond_angstrom": 2.692, "share_of_its_oxygens_on_Si": 0.32, "share_of_its_oxygens_on_Hf": 0.68}, "Rb": {"effective_coordination_number": 4.89, "oxygen_bond_angstrom": 2.835, "share_of_its_oxygens_on_Si": 0.95, "share_of_its_oxygens_on_Hf": 0.1}}, "Si_O_Si_bridges": 46, "oxygens_on_one_Si": 5, "O_O_bonds": 0}, "structure_from_the_learned_potentials": {"cell_angstrom": [10.5, 10.5, 30.0], "elements": "O Si O O O O O O O O O O O Si Si Si O O Si Si O O O O Si Si O Si Si O Si O Si O O O O Si O Si Si O O O Si O O O O O Si O O O O O O O Si O Si O Si O O Si Si Si Si O O O O Hf O O O Hf O O O Hf O O Hf O O Hf Hf O O Hf O O O O Hf O O O O Hf Hf O Hf O Hf Hf O Hf O O O Hf O O Hf O O Hf O O O Hf Hf O Hf O O O O Hf Hf O O Hf O O O O O Hf O O O Rb O Ba O O Rb O Ba Rb O Ba Rb Ba", "tags": "10011000111011110011001000001110011011000111110101101001111000011100110012112122211122112221111112212122222121121222112122112111221221122111222111111111111111", "positions_angstrom": [[7.657, 8.841, 12.394], [8.002, 7.991, 6.278], [7.133, 3.147, 7.649], [7.881, 6.547, 9.738], [0.698, 4.47, 9.7], [8.863, 3.274, 5.741], [6.727, 7.056, 5.891], [1.797, 2.548, 8.728], [9.736, 7.163, 12.7], [3.846, 4.817, 12.708], [2.055, 6.044, 11.188], [3.029, 1.208, 6.814], [10.111, 9.79, 12.748], [6.316, 9.946, 12.335], [9.587, 3.008, 12.166], [2.614, 5.929, 12.7], [7.755, 9.486, 5.616], [6.931, 1.698, 5.392], [4.608, 4.256, 11.334], [3.728, 8.694, 12.352], [6.109, 5.636, 8.024], [7.339, 0.576, 7.752], [10.258, 2.364, 10.779], [2.779, 5.827, 8.63], [5.842, 5.8, 6.437], [6.678, 1.872, 8.519], [9.803, 2.257, 8.197], [6.895, 0.259, 6.194], [4.775, 9.102, 9.783], [1.347, 5.781, 13.721], [10.207, 5.75, 13.444], [10.271, 7.116, 8.409], [10.006, 3.238, 6.878], [2.783, 9.79, 12.93], [5.427, 2.944, 11.817], [5.298, 10.439, 6.196], [5.632, 5.358, 10.66], [6.904, 2.231, 11.547], [10.113, 4.796, 7.324], [2.876, 5.554, 7.03], [8.895, 7.682, 9.068], [7.125, 2.265, 9.962], [7.99, 3.307, 12.104], [5.701, 10.105, 10.652], [9.199, 8.625, 12.062], [9.975, 1.959, 13.278], [8.03, 8.326, 7.863], [3.364, 3.967, 10.339], [1.516, 6.285, 6.445], [5.319, 8.535, 12.552], [10.099, 0.479, 14.016], [4.183, 9.732, 8.362], [7.361, 0.802, 12.039], [0.881, 2.665, 6.229], [4.234, 6.1, 6.306], [9.394, 8.558, 10.39], [3.276, 7.298, 13.129], [3.498, 8.628, 10.69], [2.198, 5.059, 9.921], [3.01, 3.944, 6.836], [10.464, 6.344, 6.985], [6.355, 4.455, 5.622], [4.367, 0.51, 7.4], [10.138, 4.503, 12.414], [1.05, 0.506, 14.695], [6.279, 6.317, 9.465], [2.219, 2.569, 7.148], [7.271, 3.165, 6.036], [0.319, 2.914, 9.374], [5.559, 7.738, 9.404], [9.401, 7.14, 5.979], [5.075, 1.674, 8.302], [8.851, 1.859, 18.708], [9.223, 10.106, 24.18], [2.212, 6.982, 18.8], [8.928, 7.287, 18.815], [5.723, 8.642, 22.786], [9.055, 6.017, 20.367], [2.223, 0.865, 22.6], [2.224, 3.391, 22.788], [7.474, 0.9, 24.556], [7.498, 8.78, 19.344], [3.95, 7.274, 20.983], [6.196, 10.136, 18.621], [7.472, 7.524, 23.076], [3.972, 6.15, 24.548], [5.711, 2.478, 18.909], [3.696, 3.16, 19.068], [2.224, 10.108, 24.181], [3.974, 8.958, 24.608], [9.221, 0.86, 22.597], [5.758, 0.812, 20.35], [0.463, 1.642, 20.905], [0.297, 6.623, 17.141], [1.458, 9.446, 19.979], [7.488, 7.393, 20.966], [7.62, 3.368, 18.999], [3.974, 0.9, 24.551], [2.224, 8.641, 22.789], [9.367, 9.733, 19.148], [5.724, 6.117, 22.595], [2.403, 5.975, 20.483], [3.973, 2.275, 23.081], [9.223, 3.386, 22.792], [5.723, 4.859, 24.177], [7.47, 3.71, 24.606], [3.972, 7.526, 23.078], [9.545, 5.102, 16.882], [7.472, 8.958, 24.603], [2.068, 5.42, 17.342], [3.95, 2.166, 20.95], [0.474, 3.707, 24.606], [7.633, 4.244, 17.129], [5.724, 10.109, 24.18], [9.225, 8.637, 22.788], [0.47, 6.148, 24.556], [9.136, 0.844, 20.434], [4.148, 10.16, 20.457], [9.227, 6.11, 22.595], [2.324, 0.606, 20.519], [2.218, 6.114, 22.598], [3.974, 3.709, 24.606], [0.44, 6.822, 20.776], [0.411, 8.265, 18.707], [0.473, 7.52, 23.082], [7.424, 10.106, 20.844], [5.69, 6.257, 20.473], [0.629, 4.046, 16.631], [0.474, 8.957, 24.608], [7.473, 6.151, 24.548], [3.681, 4.06, 17.244], [2.223, 4.858, 24.179], [7.472, 2.273, 23.082], [1.981, 4.412, 19.279], [4.306, 4.909, 20.051], [0.474, 2.272, 23.08], [5.723, 3.392, 22.786], [9.347, 5.59, 14.793], [7.241, 4.901, 20.31], [2.613, 1.488, 18.717], [5.726, 0.866, 22.599], [9.223, 4.857, 24.18], [0.471, 0.898, 24.552], [3.204, 6.633, 16.289], [9.015, 0.224, 15.126], [6.7, 0.93, 16.038], [9.44, 4.624, 18.988], [3.81, 8.95, 18.251], [7.533, 2.16, 20.906], [1.191, 9.274, 17.275], [6.852, 6.304, 13.074], [5.642, 0.22, 13.587], [1.471, 8.456, 14.913], [1.319, 10.276, 10.49], [5.974, 7.3, 18.766], [5.46, 5.65, 16.62], [3.361, 1.705, 13.839], [0.384, 1.26, 17.088]]}, "structure_after_r2SCAN": {"cell_angstrom": [10.5, 10.5, 30.0], "elements": "O Si O O O O O O O O O O O Si Si Si O O Si Si O O O O Si Si O Si Si O Si O Si O O O O Si O Si Si O O O Si O O O O O Si O O O O O O O Si O Si O Si O O Si Si Si Si O O O O Hf O O O Hf O O O Hf O O Hf O O Hf Hf O O Hf O O O O Hf O O O O Hf Hf O Hf O Hf Hf O Hf O O O Hf O O Hf O O Hf O O O Hf Hf O Hf O O O O Hf Hf O O Hf O O O O O Hf O O O Rb O Ba O O Rb O Ba Rb O Ba Rb Ba", "tags": "10011000111011110011001000001110011011000111110101101001111000011100110012112122211122112221111112212122222121121222112122112111221221122111222111111111111111", "positions_angstrom": [[7.773, 8.909, 12.377], [8.002, 7.991, 6.278], [7.133, 3.147, 7.649], [7.904, 6.534, 9.738], [0.695, 4.479, 9.682], [8.863, 3.274, 5.741], [6.727, 7.056, 5.891], [1.797, 2.548, 8.728], [9.883, 7.264, 12.586], [3.893, 4.891, 12.673], [2.055, 6.054, 11.176], [3.029, 1.208, 6.814], [10.243, 9.924, 12.532], [6.364, 9.902, 12.436], [9.552, 3.081, 12.175], [2.655, 5.987, 12.68], [7.755, 9.486, 5.616], [6.931, 1.698, 5.392], [4.606, 4.299, 11.304], [3.838, 8.705, 12.262], [6.109, 5.636, 8.024], [7.339, 0.576, 7.752], [10.271, 2.409, 10.815], [2.779, 5.827, 8.63], [5.842, 5.8, 6.437], [6.678, 1.872, 8.519], [9.803, 2.257, 8.197], [6.895, 0.259, 6.194], [4.829, 9.119, 9.774], [1.407, 5.818, 13.703], [10.283, 5.866, 13.403], [10.271, 7.116, 8.409], [10.006, 3.238, 6.878], [2.998, 9.916, 12.774], [5.416, 2.979, 11.766], [5.298, 10.439, 6.196], [5.624, 5.392, 10.617], [6.893, 2.267, 11.532], [10.113, 4.796, 7.324], [2.876, 5.554, 7.03], [8.895, 7.682, 9.068], [7.16, 2.212, 9.956], [7.964, 3.401, 12.006], [5.701, 10.148, 10.669], [9.301, 8.716, 11.985], [9.723, 2.01, 13.324], [8.03, 8.326, 7.863], [3.352, 3.971, 10.333], [1.516, 6.285, 6.445], [5.425, 8.427, 12.395], [10.249, 0.529, 13.872], [4.183, 9.732, 8.362], [7.252, 0.88, 12.161], [0.881, 2.665, 6.229], [4.234, 6.1, 6.306], [9.402, 8.619, 10.315], [3.26, 7.389, 13.047], [3.549, 8.567, 10.617], [2.192, 5.066, 9.922], [3.01, 3.944, 6.836], [10.464, 6.344, 6.985], [6.355, 4.455, 5.622], [4.367, 0.51, 7.4], [10.126, 4.565, 12.436], [1.242, 0.795, 14.364], [6.298, 6.345, 9.449], [2.219, 2.569, 7.148], [7.271, 3.165, 6.036], [0.316, 2.919, 9.385], [5.651, 7.792, 9.338], [9.401, 7.14, 5.979], [5.075, 1.674, 8.302], [9.204, 2.016, 18.421], [9.6, 10.295, 23.879], [2.616, 7.184, 18.494], [9.268, 7.362, 18.445], [6.1, 8.831, 22.485], [9.419, 6.203, 20.108], [2.6, 1.054, 22.299], [2.601, 3.579, 22.487], [7.851, 1.088, 24.254], [7.869, 8.958, 19.018], [4.334, 7.458, 20.69], [6.585, 10.331, 18.31], [7.849, 7.712, 22.775], [4.349, 6.339, 24.246], [6.086, 2.65, 18.623], [4.074, 3.358, 18.749], [2.601, 10.296, 23.88], [4.351, 9.147, 24.306], [9.598, 1.048, 22.296], [6.128, 0.989, 20.047], [0.831, 1.827, 20.592], [0.701, 6.911, 16.858], [1.848, 9.638, 19.716], [7.877, 7.601, 20.654], [7.975, 3.54, 18.785], [4.351, 1.089, 24.25], [2.601, 8.829, 22.488], [9.747, 9.862, 18.876], [6.101, 6.305, 22.294], [2.788, 6.181, 20.174], [4.35, 2.464, 22.78], [9.6, 3.574, 22.49], [6.1, 5.048, 23.876], [7.847, 3.898, 24.305], [4.349, 7.715, 22.777], [9.825, 5.436, 16.818], [7.849, 9.146, 24.302], [2.417, 5.619, 17.043], [4.31, 2.371, 20.641], [0.852, 3.896, 24.305], [7.944, 4.491, 16.974], [6.101, 10.297, 23.879], [9.602, 8.826, 22.487], [0.848, 6.337, 24.255], [9.51, 1.006, 20.14], [4.522, 10.358, 20.138], [9.604, 6.298, 22.294], [2.7, 0.81, 20.218], [2.595, 6.303, 22.296], [4.351, 3.898, 24.305], [0.811, 7.042, 20.449], [0.802, 8.473, 18.434], [0.85, 7.709, 22.78], [7.789, 10.28, 20.531], [6.065, 6.46, 20.177], [0.867, 4.334, 16.414], [0.851, 9.145, 24.307], [7.85, 6.34, 24.246], [4.023, 4.232, 16.92], [2.6, 5.047, 23.878], [7.849, 2.461, 22.78], [2.368, 4.599, 19.004], [4.718, 5.136, 19.648], [0.851, 2.46, 22.779], [6.1, 3.581, 22.485], [9.406, 5.82, 14.736], [7.611, 5.094, 20.07], [2.983, 1.679, 18.394], [6.103, 1.055, 22.298], [9.6, 5.046, 23.879], [0.848, 1.086, 24.251], [3.524, 6.807, 15.959], [9.386, -0.078, 15.04], [7.188, 1.157, 15.816], [9.832, 4.75, 18.817], [4.198, 9.177, 17.895], [7.919, 2.335, 20.623], [1.609, 9.554, 17.052], [7.036, 6.3, 12.921], [5.763, -0.081, 13.833], [1.568, 8.626, 14.787], [1.52, 10.377, 10.44], [6.35, 7.503, 18.462], [5.826, 5.916, 16.372], [3.729, 1.693, 13.935], [0.778, 1.559, 16.863]]}, "run_times": ["melt and quench of 2 cells with the learned potential PET-MAD, 64 runs (158 atoms): 2,030 to 7,822 s each on 4 vCPUs (AMD EPYC, Intel Xeon).", "r²SCAN relaxation, 126 runs (158 atoms): 132 to 1,208 s each on 16 vCPUs (AMD EPYC, Intel Xeon).", "HSE06 single point, 4 runs (158 atoms): 403 to 913 s each on 16 vCPUs (AMD EPYC, Intel Xeon)."]}